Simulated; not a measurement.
{"formula": "MnSO4", "space_group": "Pmn2_1", "property": "Bader charges", "method": {"name": "r²SCAN+U (U = 1.7 eV on Mn), with Bader's analysis of the density", "program": "our DFT code", "known_error": "In our tests on over 100 crystals, our DFT code's and VASP's mean charges of an element differed by 0.01 e in the median, and by about 0.3 e at most, in perchlorates, where our DFT code's match a calculation with all the electrons."}, "notes": ["A Bader charge is not an oxidation state: in a salt it's usually smaller, and in an alloy it also counts how the atoms share the space.", "Our own script averages the atoms' charges, and gives any maximum of the density on a bond between two like atoms of a non-metal or metalloid to those atoms.", "The remaining notes are on the crystal's structure and ground state.", "In our tests on oxides of divalent Mn or Ni, the gap in r²SCAN with a U was mostly too narrow, by up to 1.8 eV.", "r²SCAN+U can choose the wrong magnetic order, or give one to a crystal that really has none."], "values": {"mean_charges_e": {"Mn": 1.64, "S": 4.09, "O": -1.43}, "mean_basin_volumes_Å3": {"Mn": 10.6, "S": 3.4, "O": 13.9}}, "structure": {"cell": {"a": 6.218, "b": 4.739, "c": 4.711}, "sites": [["Mn", "2a", 0, 0.099, 0], ["S", "2a", 0, 0.6669, 0.4481], ["O", "2a", 0, 0.3694, 0.3668], ["O", "2a", 0, 0.6967, 0.7582], ["O", "4b", 0.1899, 0.8155, 0.3218]], "relaxed_in": "r²SCAN+U (U = 1.7 eV on Mn)", "starting_structure": "a calculated one from the Open Quantum Materials Database"}, "ground_state": {"method": "r²SCAN+U", "program": "our DFT code", "energy_above_hull_meV_per_atom": 11, "magnetic_order": "antiferromagnetic"}, "notes_on_the_results": {"notes": ["The remaining notes are on the crystal's structure and ground state.", "The crystal lies 11 meV per atom above another structure of this formula, a measured one (COD 1538523) in space group Cmcm."]}, "run_times": {"this_property": ["Our DFT code, r²SCAN+U single point with Bader charges (24 atoms, 140 k-points, spin-polarised): 31 s on 16 vCPUs (AMD EPYC)."]}}